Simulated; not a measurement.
{"pair": "Be–Pt", "atomic_numbers": [4, 78], "series": ["Short-range repulsion between Be and another atom", "Short-range repulsion between Pt and another atom"], "about": "The energy of two neutral atoms as they're pushed together, over that of the separate atoms in the same method. It sets how an ion scatters and slows in plasma etching, sputtering and implantation. Each value is that of the lowest electronic state found with the nuclei at rest. A real collision can be too fast to stay in that state, and can eject electrons, and in a solid the neighbours change the last few eV.", "method": "All-electron calculations in PySCF, spin-unrestricted, with scalar relativity (spin-free X2C), Gaussian nuclei, density fitting and no spin–orbit coupling. The basis is Dyall's uncontracted all-electron triple-zeta one, to which we added even-tempered diffuse functions, and d and f functions in its gaps. It has no counterpoise correction. Of the functionals, r²SCAN is the main one, and only ωB97M-V has a term for dispersion.", "search": "At each distance r²SCAN searched the spins and the numbers of filled σ, π, δ and φ orbitals, in the like double-zeta basis, with real orbitals and the symmetry C2v. It moved one electron at a time, tried the neighbouring distances' configurations and orbitals, and tried opposite spins on the two atoms. The other methods ranked up to twelve of its configurations within 2 eV of its lowest, in that basis. Its own lowest few and each of theirs were then run in the triple-zeta basis, where each method gives its lowest. They all start from r²SCAN's orbitals, so they can miss a state that it puts higher or lacks, as where Hartree–Fock would part the two spins further, or slide into another of the same symmetry. No solution's stability was tested, so one may be a saddle point, and too high. For each free atom, up to eight within 2 eV were run in every method. A d-block atom was also run from every high-spin filling of its s and d orbitals, and of their hybrids. Under about 100 eV, Hartree–Fock then made a like search of its own for the pair, and gives the lower of its two results. MP2 and CCSD(T) weren't run on that search's states.", "correlated_methods": "CCSD(T) is unrestricted MP2 in the triple-zeta basis, plus the difference between CCSD(T) and MP2 in the double-zeta one, without its highest empty orbitals. For the pair it's the lowest over the configurations that are lowest in r²SCAN, ωB97M-V or MP2. A run with an amplitude over 0.6 has broken down, and isn't counted, for the pair or for an atom. CCSD(T) also needs the same Hartree–Fock determinant in both bases. So under 100 eV it isn't given where a jump in the difference between their MP2 correlation energies suggests otherwise, as at about 0.2% of points. MP2 and CCSD(T) correlate the outer 36 of the 82 electrons, and are given only at distances where a gap still lies between those and the rest. In MP2 tests of four heavy pairs that freeze shallow shells, that raised the repulsion by up to 4% at 20 to 110 eV, and by up to 16% at a few eV.", "formulas": "ZBL, Kr–C and Molière aren't calculations of this pair. They're the general screened Coulomb formulas that simulators of sputtering and implantation use, with the last two on Firsov's screening length, as in SDTrimSP's manual (Mutzke et al., report IPP 2019-02).", "numerical_checks": "A sample of 89 pairs was searched again, about twice as widely. Atoms with open d shells are the hardest to search, and there is one such atom in 39 of those pairs, and two in 14. Of the sample's 1845 distances, the second search was over 0.05 eV lower at 5 (at worst by 0.08 eV, for Mg–La at 2.2 Å, or 4% of its energy of 2.11 eV), and the first at 4 (at worst by 0.12 eV, for Br–Zr at 2 Å, or 7.1% of its energy of -1.67 eV). At 24 test geometries of 12 pairs, a much finer grid, exact integrals on the same density, and dropping fewer nearly dependent functions each moved r²SCAN's repulsion by at most 0.004 eV, and at most 0.7%.", "lab_check": "This sort of pair hasn't been checked against measurements, which we have only for pairs of noble gases. Pairs of noble gases missed our check against 26 curves of 14 pairs, which were fitted to the scattering of fast beams between 1954 and 1974, and mostly come from one review (Leonas, Sov. Phys. Usp. 15, 266 (1973)). At the middles of those curves, from 0.4 to 78 eV, r²SCAN's closest approach is off by a mean 5.4% (the mark was 5%, the signed mean is +3.7% and the worst 13%), CCSD(T)'s by 5.4% and the ZBL formula's by 9.7%. In its changes between pairs, of a mean 0.61 Å, r²SCAN is off by 21% (the mark was a third), with the right sign in 219 of the 222 over 0.1 Å.", "doubts": ["All the methods lack spin–orbit coupling, which is strong in Pt. In rough tests of six pairs with W, Pt, Pb or Bi (smeared r²SCAN without spin, in the double-zeta basis), it raised the repulsion by 8 to 48% at 2 to 5 eV, and moved it by up to 5% near 35 eV, and by at most 0.6% over 200 eV. So the last few eV are probably too low, and the free atom's spin needn't be the real one's."], "free_atoms_in_r²SCAN": {"Be": {"spin": 0, "highest_filled_level_eV": -5.75}, "Pt": {"spin": 2, "highest_filled_level_eV": -5.54}}, "energies_eV": [{"distance_Å": 0.15, "r²SCAN": 9053.3, "LDA": 9049.6, "PBE0": 9052.0, "ωB97M-V": 9052.8, "Hartree–Fock": 9050.7, "MP2": 9049.0, "CCSD(T)": 9049.8, "ZBL": 10108.8, "Kr–C": 9426.7, "Molière": 9062.1}, {"distance_Å": 0.2, "r²SCAN": 4996.4, "LDA": 4994.0, "PBE0": 4995.9, "ωB97M-V": 4996.4, "Hartree–Fock": 4993.9, "MP2": 4991.8, "CCSD(T)": 4992.6, "ZBL": 5771.6, "Kr–C": 5348.9, "Molière": 5206.3}, {"distance_Å": 0.25, "r²SCAN": 3059.7, "LDA": 3056.9, "PBE0": 3059.6, "ωB97M-V": 3060.3, "Hartree–Fock": 3058.9, "MP2": 3056.0, "CCSD(T)": 3056.9, "ZBL": 3581.0, "Kr–C": 3313.5, "Molière": 3302.7}, {"distance_Å": 0.3, "r²SCAN": 2009.6, "LDA": 2006.2, "PBE0": 2009.7, "ωB97M-V": 2010.5, "Hartree–Fock": 2011.0, "MP2": 2006.7, "CCSD(T)": 2008.0, "ZBL": 2350.1, "Kr–C": 2172.5, "Molière": 2238.0}, {"distance_Å": 0.35, "r²SCAN": 1370.1, "LDA": 1366.8, "PBE0": 1370.5, "ωB97M-V": 1371.1, "Hartree–Fock": 1372.7, "MP2": 1367.6, "CCSD(T)": 1369.1, "ZBL": 1607.7, "Kr–C": 1483.0, "Molière": 1587.4}, {"distance_Å": 0.4, "r²SCAN": 956.5, "LDA": 953.5, "PBE0": 956.9, "ωB97M-V": 957.4, "Hartree–Fock": 959.0, "MP2": 954.0, "CCSD(T)": 955.5, "ZBL": 1136.2, "Kr–C": 1043.9, "Molière": 1162.9}, {"distance_Å": 0.45, "r²SCAN": 683.0, "LDA": 680.2, "PBE0": 683.4, "ωB97M-V": 683.7, "Hartree–Fock": 685.3, "MP2": 680.6, "CCSD(T)": 682.0, "ZBL": 824.3, "Kr–C": 753.1, "Molière": 872.0}, {"distance_Å": 0.5, "r²SCAN": 498.7, "LDA": 496.0, "PBE0": 499.1, "ωB97M-V": 499.4, "Hartree–Fock": 500.9, "MP2": 496.6, "CCSD(T)": 497.8, "ZBL": 611.0, "Kr–C": 554.5, "Molière": 665.3}, {"distance_Å": 0.6, "r²SCAN": 280.8, "LDA": 278.1, "PBE0": 281.1, "ωB97M-V": 281.4, "Hartree–Fock": 283.1, "MP2": 279.5, "CCSD(T)": 280.5, "ZBL": 353.4, "Kr–C": 315.7, "Molière": 401.8}, {"distance_Å": 0.7, "r²SCAN": 165.1, "LDA": 162.4, "PBE0": 165.3, "ωB97M-V": 165.7, "Hartree–Fock": 167.7, "MP2": 164.4, "CCSD(T)": 165.1, "ZBL": 215.2, "Kr–C": 189.3, "Molière": 250.9}, {"distance_Å": 0.8, "r²SCAN": 99.07, "LDA": 96.47, "PBE0": 99.26, "ωB97M-V": 99.62, "Hartree–Fock": 101.9, "MP2": 98.59, "CCSD(T)": 99.21, "ZBL": 136.3, "Kr–C": 118.0, "Molière": 160.2}, {"distance_Å": 0.9, "r²SCAN": 59.89, "LDA": 57.53, "PBE0": 60.11, "ωB97M-V": 60.42, "Hartree–Fock": 62.34, "MP2": 59.31, "CCSD(T)": 60.17, "ZBL": 88.85, "Kr–C": 75.72, "Molière": 104.0}, {"distance_Å": 1.0, "r²SCAN": 35.35, "LDA": 33.46, "PBE0": 35.61, "ωB97M-V": 35.92, "Hartree–Fock": 38.09, "MP2": 34.8, "CCSD(T)": 35.7, "ZBL": 59.35, "Kr–C": 49.72, "Molière": 68.42}, {"distance_Å": 1.1, "r²SCAN": 20.13, "LDA": 18.53, "PBE0": 20.44, "ωB97M-V": 20.75, "Hartree–Fock": 22.89, "MP2": 19.6, "CCSD(T)": 20.48, "ZBL": 40.45, "Kr–C": 33.22, "Molière": 45.46}, {"distance_Å": 1.2, "r²SCAN": 10.68, "LDA": 9.253, "PBE0": 11.02, "ωB97M-V": 11.33, "Hartree–Fock": 13.46, "MP2": 10.16, "CCSD(T)": 11.03, "ZBL": 28.05, "Kr–C": 22.5, "Molière": 30.46}, {"distance_Å": 1.3, "r²SCAN": 4.741, "LDA": 3.438, "PBE0": 5.118, "ωB97M-V": 5.422, "Hartree–Fock": 7.584, "MP2": 4.217, "CCSD(T)": 5.103, "ZBL": 19.77, "Kr–C": 15.41, "Molière": 20.55}, {"distance_Å": 1.4, "r²SCAN": 1.007, "LDA": -0.209, "PBE0": 1.405, "ωB97M-V": 1.707, "Hartree–Fock": 3.909, "MP2": 0.478, "CCSD(T)": 1.372, "ZBL": 14.13, "Kr–C": 10.64, "Molière": 13.95}, {"distance_Å": 1.5, "r²SCAN": -1.305, "LDA": -2.454, "PBE0": -0.893, "ωB97M-V": -0.598, "Hartree–Fock": 1.632, "MP2": -1.827, "CCSD(T)": -0.939, "ZBL": 10.23, "Kr–C": 7.395, "Molière": 9.514}, {"distance_Å": 1.6, "r²SCAN": -2.674, "LDA": -3.768, "PBE0": -2.255, "ωB97M-V": -1.97, "Hartree–Fock": 0.265, "MP2": -3.174, "CCSD(T)": -2.311, "ZBL": 7.499, "Kr–C": 5.171, "Molière": 6.519}], "closest_approach": {"about": "The turning point of a head-on collision with that energy in the centre-of-mass frame, by interpolating each method's energies.", "values": [{"energy_eV": 1, "distance_Å": {"r²SCAN": 1.4, "LDA": 1.361, "PBE0": 1.414, "ωB97M-V": 1.426, "Hartree–Fock": 1.535, "MP2": 1.383, "CCSD(T)": 1.413, "ZBL": 2.345, "Kr–C": 2.074, "Molière": 2.11}, "formulas'_errors_in_%_of_r²SCAN's_distance": {"ZBL": 67.5, "Kr–C": 48.1, "Molière": 50.7}, "of_the_methods_but_Hartree–Fock": {"spread_in_%_of_r²SCAN's_distance": 4.6, "against_ZBL": "all stop the atoms closer together"}}, {"energy_eV": 3, "distance_Å": {"r²SCAN": 1.341, "LDA": 1.31, "PBE0": 1.351, "ωB97M-V": 1.36, "Hartree–Fock": 1.435, "MP2": 1.328, "CCSD(T)": 1.35, "ZBL": 1.918, "Kr–C": 1.755, "Molière": 1.809}, "formulas'_errors_in_%_of_r²SCAN's_distance": {"ZBL": 43.0, "Kr–C": 30.9, "Molière": 34.9}, "of_the_methods_but_Hartree–Fock": {"spread_in_%_of_r²SCAN's_distance": 3.7, "against_ZBL": "all stop the atoms closer together"}}, {"energy_eV": 10, "distance_Å": {"r²SCAN": 1.209, "LDA": 1.19, "PBE0": 1.214, "ωB97M-V": 1.219, "Hartree–Fock": 1.253, "MP2": 1.202, "CCSD(T)": 1.214, "ZBL": 1.507, "Kr–C": 1.417, "Molière": 1.487}, "formulas'_errors_in_%_of_r²SCAN's_distance": {"ZBL": 24.6, "Kr–C": 17.2, "Molière": 23.0}, "of_the_methods_but_Hartree–Fock": {"spread_in_%_of_r²SCAN's_distance": 2.4, "against_ZBL": "all stop the atoms closer together"}}, {"energy_eV": 30, "distance_Å": {"r²SCAN": 1.03, "LDA": 1.019, "PBE0": 1.032, "ωB97M-V": 1.034, "Hartree–Fock": 1.047, "MP2": 1.027, "CCSD(T)": 1.032, "ZBL": 1.181, "Kr–C": 1.126, "Molière": 1.204}, "formulas'_errors_in_%_of_r²SCAN's_distance": {"ZBL": 14.7, "Kr–C": 9.3, "Molière": 16.9}, "of_the_methods_but_Hartree–Fock": {"spread_in_%_of_r²SCAN's_distance": 1.4, "against_ZBL": "all stop the atoms closer together"}}, {"energy_eV": 100, "distance_Å": {"r²SCAN": 0.798, "LDA": 0.793, "PBE0": 0.799, "ωB97M-V": 0.799, "Hartree–Fock": 0.804, "MP2": 0.797, "CCSD(T)": 0.798, "ZBL": 0.872, "Kr–C": 0.837, "Molière": 0.909}, "formulas'_errors_in_%_of_r²SCAN's_distance": {"ZBL": 9.2, "Kr–C": 4.8, "Molière": 13.9}, "of_the_methods_but_Hartree–Fock": {"spread_in_%_of_r²SCAN's_distance": 0.8, "against_ZBL": "all stop the atoms closer together"}}, {"energy_eV": 300, "distance_Å": {"r²SCAN": 0.588, "LDA": 0.586, "PBE0": 0.588, "ωB97M-V": 0.588, "Hartree–Fock": 0.589, "MP2": 0.587, "CCSD(T)": 0.588, "ZBL": 0.632, "Kr–C": 0.61, "Molière": 0.661}, "formulas'_errors_in_%_of_r²SCAN's_distance": {"ZBL": 7.5, "Kr–C": 3.7, "Molière": 12.5}, "of_the_methods_but_Hartree–Fock": {"spread_in_%_of_r²SCAN's_distance": 0.3, "against_ZBL": "all stop the atoms closer together"}}, {"energy_eV": 1000, "distance_Å": {"r²SCAN": 0.3936, "LDA": 0.3932, "PBE0": 0.3937, "ωB97M-V": 0.3937, "Hartree–Fock": 0.394, "MP2": 0.3933, "CCSD(T)": 0.3935, "ZBL": 0.4195, "Kr–C": 0.4064, "Molière": 0.4258}, "formulas'_errors_in_%_of_r²SCAN's_distance": {"ZBL": 6.6, "Kr–C": 3.2, "Molière": 8.2}, "of_the_methods_but_Hartree–Fock": {"spread_in_%_of_r²SCAN's_distance": 0.1, "against_ZBL": "all stop the atoms closer together"}}, {"energy_eV": 3000, "distance_Å": {"r²SCAN": 0.2522, "LDA": 0.2521, "PBE0": 0.2522, "ωB97M-V": 0.2522, "Hartree–Fock": 0.2522, "MP2": 0.2521, "CCSD(T)": 0.2521, "ZBL": 0.2703, "Kr–C": 0.2613, "Molière": 0.2617}, "formulas'_errors_in_%_of_r²SCAN's_distance": {"ZBL": 7.2, "Kr–C": 3.6, "Molière": 3.8}, "of_the_methods_but_Hartree–Fock": {"spread_in_%_of_r²SCAN's_distance": 0.1, "against_ZBL": "all stop the atoms closer together"}}]}, "momentum_transfer_cross_section": {"about": "The classical scattering integral of 1 − cos θ over the impact area, at that energy in the centre-of-mass frame, by our own quadrature. A calculated curve counts only where it's positive, so the pair's attraction is left out. The nuclear stopping is the energy that the moving atom loses to one at rest, integrated over the impact area, and so is that area times half its loss in a head-on collision. It's for the elements' mean masses, and leaves out electronic stopping.", "values": [{"energy_eV": 100, "area_Å²": {"r²SCAN": 2.4, "LDA": 2.37, "PBE0": 2.41, "ωB97M-V": 2.41, "Hartree–Fock": 2.44, "MP2": 2.4, "CCSD(T)": 2.41, "ZBL": 2.9, "Kr–C": 2.66, "Molière": 3.12}, "formulas'_errors_in_%_of_r²SCAN's_area": {"ZBL": 20.5, "Kr–C": 10.8, "Molière": 29.6}, "nuclear_stopping": {"Be on Pt": {"energy_in_the_laboratory_eV": 105, "eV_Å²": {"r²SCAN": 21.2, "ZBL": 25.6}}, "Pt on Be": {"energy_in_the_laboratory_eV": 2265, "eV_Å²": {"r²SCAN": 460.0, "ZBL": 554.0}}}}, {"energy_eV": 300, "area_Å²": {"r²SCAN": 1.37, "LDA": 1.36, "PBE0": 1.37, "ωB97M-V": 1.37, "Hartree–Fock": 1.38, "MP2": 1.37, "CCSD(T)": 1.37, "ZBL": 1.58, "Kr–C": 1.47, "Molière": 1.74}, "formulas'_errors_in_%_of_r²SCAN's_area": {"ZBL": 15.4, "Kr–C": 7.0, "Molière": 27.0}, "nuclear_stopping": {"Be on Pt": {"energy_in_the_laboratory_eV": 314, "eV_Å²": {"r²SCAN": 36.3, "ZBL": 41.9}}, "Pt on Be": {"energy_in_the_laboratory_eV": 6794, "eV_Å²": {"r²SCAN": 786.0, "ZBL": 907.0}}}}, {"energy_eV": 1000, "area_Å²": {"r²SCAN": 0.645, "LDA": 0.643, "PBE0": 0.645, "ωB97M-V": 0.645, "Hartree–Fock": 0.645, "MP2": 0.643, "CCSD(T)": 0.644, "ZBL": 0.734, "Kr–C": 0.687, "Molière": 0.784}, "formulas'_errors_in_%_of_r²SCAN's_area": {"ZBL": 13.8, "Kr–C": 6.6, "Molière": 21.6}, "nuclear_stopping": {"Be on Pt": {"energy_in_the_laboratory_eV": 1046, "eV_Å²": {"r²SCAN": 56.9, "ZBL": 64.8}}, "Pt on Be": {"energy_in_the_laboratory_eV": 22647, "eV_Å²": {"r²SCAN": 1230.0, "ZBL": 1400.0}}}}, {"energy_eV": 3000, "area_Å²": {"r²SCAN": 0.286, "LDA": 0.286, "PBE0": 0.286, "ωB97M-V": 0.286, "Hartree–Fock": 0.286, "MP2": 0.286, "CCSD(T)": 0.286, "ZBL": 0.325, "Kr–C": 0.305, "Molière": 0.32}, "formulas'_errors_in_%_of_r²SCAN's_area": {"ZBL": 13.6, "Kr–C": 6.5, "Molière": 12.1}, "nuclear_stopping": {"Be on Pt": {"energy_in_the_laboratory_eV": 3139, "eV_Å²": {"r²SCAN": 75.7, "ZBL": 86.0}}, "Pt on Be": {"energy_in_the_laboratory_eV": 67940, "eV_Å²": {"r²SCAN": 1640.0, "ZBL": 1860.0}}}}]}, "electronic_states": {"about": "In r²SCAN. The screening is the energy as a share of the bare nuclei's repulsion. The spin is the excess of electrons with one spin over those with the other, or 2S. Where S² is well over S(S + 1), the determinant mixes several spin states, and its spin needn't be the true ground state's. Other methods' spins are given where their lowest configuration's differs. A dipole is positive if the second atom's end is. The next configuration's energy is over the lowest's, and is given only where one that was run lies within 1 eV. It has to differ in its numbers of σ, π, δ or φ electrons, or of doubly filled orbitals.", "values": [{"distance_Å": 0.15, "screening": 0.302, "electrons": "29 σ, 33 π, 16 δ, 4 φ", "spin": 2, "S²": 2.0, "highest_filled_level_eV": -3.83, "dipole_D": -0.07, "next_configuration_eV": 0.32, "starts_tried": 10}, {"distance_Å": 0.2, "screening": 0.222, "electrons": "29 σ, 33 π, 16 δ, 4 φ", "spin": 2, "S²": 2.0, "highest_filled_level_eV": -3.77, "dipole_D": -0.12, "spin_in_other_methods": {"LDA": 0, "ωB97M-V": 0, "CCSD(T)": 0}, "next_configuration_eV": 0.19, "starts_tried": 11}, {"distance_Å": 0.25, "screening": 0.17, "electrons": "29 σ, 33 π, 16 δ, 4 φ", "spin": 2, "S²": 2.0, "highest_filled_level_eV": -3.71, "dipole_D": -0.24, "spin_in_other_methods": {"LDA": 0, "PBE0": 0, "ωB97M-V": 0, "MP2": 0, "CCSD(T)": 0}, "next_configuration_eV": 0.12, "starts_tried": 11}, {"distance_Å": 0.3, "screening": 0.134, "electrons": "30 σ, 32 π, 16 δ, 4 φ", "spin": 0, "S²": 0.0, "highest_filled_level_eV": -3.66, "dipole_D": -2.52, "spin_in_other_methods": {"Hartree–Fock": 2}, "next_configuration_eV": 0.12, "starts_tried": 11}, {"distance_Å": 0.35, "screening": 0.107, "electrons": "30 σ, 32 π, 16 δ, 4 φ", "spin": 0, "S²": 0.0, "highest_filled_level_eV": -3.79, "dipole_D": -2.85, "next_configuration_eV": 0.48, "starts_tried": 7}, {"distance_Å": 0.4, "screening": 0.0852, "electrons": "30 σ, 32 π, 16 δ, 4 φ", "spin": 0, "S²": 0.0, "highest_filled_level_eV": -3.92, "dipole_D": -2.86, "next_configuration_eV": 0.77, "starts_tried": 7}, {"distance_Å": 0.45, "screening": 0.0684, "electrons": "30 σ, 32 π, 16 δ, 4 φ", "spin": 0, "S²": 0.0, "highest_filled_level_eV": -4.0, "dipole_D": -2.73, "next_configuration_eV": 0.93, "starts_tried": 7}, {"distance_Å": 0.5, "screening": 0.0555, "electrons": "30 σ, 32 π, 16 δ, 4 φ", "spin": 0, "S²": 0.0, "highest_filled_level_eV": -4.05, "dipole_D": -2.61, "starts_tried": 7}, {"distance_Å": 0.6, "screening": 0.0375, "electrons": "30 σ, 32 π, 16 δ, 4 φ", "spin": 0, "S²": 0.0, "highest_filled_level_eV": -4.1, "dipole_D": -2.53, "starts_tried": 7}, {"distance_Å": 0.7, "screening": 0.0257, "electrons": "30 σ, 32 π, 16 δ, 4 φ", "spin": 0, "S²": 0.0, "highest_filled_level_eV": -4.12, "dipole_D": -2.9, "starts_tried": 8}, {"distance_Å": 0.8, "screening": 0.0176, "electrons": "30 σ, 32 π, 16 δ, 4 φ", "spin": 0, "S²": 0.0, "highest_filled_level_eV": -4.04, "dipole_D": -3.9, "next_configuration_eV": 0.99, "starts_tried": 8}, {"distance_Å": 0.9, "screening": 0.012, "electrons": "30 σ, 32 π, 16 δ, 4 φ", "spin": 0, "S²": 0.0, "highest_filled_level_eV": -3.67, "dipole_D": -5.08, "spin_in_other_methods": {"Hartree–Fock": 2}, "next_configuration_eV": 0.38, "starts_tried": 8}, {"distance_Å": 1.0, "screening": 0.00787, "electrons": "30 σ, 32 π, 16 δ, 4 φ", "spin": 0, "S²": 0.0, "highest_filled_level_eV": -4.24, "dipole_D": -2.62, "starts_tried": 8}, {"distance_Å": 1.1, "screening": 0.00493, "electrons": "30 σ, 32 π, 16 δ, 4 φ", "spin": 0, "S²": 0.0, "highest_filled_level_eV": -5.24, "dipole_D": -1.36, "starts_tried": 6}, {"distance_Å": 1.2, "screening": 0.00285, "electrons": "30 σ, 32 π, 16 δ, 4 φ", "spin": 0, "S²": 0.0, "highest_filled_level_eV": -6.08, "dipole_D": -0.88, "starts_tried": 10}, {"distance_Å": 1.3, "screening": 0.00137, "electrons": "30 σ, 32 π, 16 δ, 4 φ", "spin": 0, "S²": 0.0, "highest_filled_level_eV": -5.97, "dipole_D": -0.73, "starts_tried": 10}, {"distance_Å": 1.4, "screening": 0.000314, "electrons": "30 σ, 32 π, 16 δ, 4 φ", "spin": 0, "S²": 0.0, "highest_filled_level_eV": -5.69, "dipole_D": -0.74, "starts_tried": 10}, {"distance_Å": 1.5, "screening": -0.000436, "electrons": "30 σ, 32 π, 16 δ, 4 φ", "spin": 0, "S²": 0.0, "highest_filled_level_eV": -5.46, "dipole_D": -0.84, "starts_tried": 10}, {"distance_Å": 1.6, "screening": -0.000952, "electrons": "30 σ, 32 π, 16 δ, 4 φ", "spin": 0, "S²": 0.0, "highest_filled_level_eV": -5.28, "dipole_D": -0.96, "starts_tried": 14}]}, "convergence_with_the_basis": [{"distance_Å": 0.25, "r²SCAN_eV": {"double_zeta": 3074.3, "triple_zeta": 3059.7, "quadruple_zeta": 3057.9}, "triple_over_quadruple_in_%": 0.1}, {"distance_Å": 0.6, "r²SCAN_eV": {"double_zeta": 283.8, "triple_zeta": 280.8, "quadruple_zeta": 280.4}, "triple_over_quadruple_in_%": 0.1}, {"distance_Å": 1.0, "r²SCAN_eV": {"double_zeta": 35.99, "triple_zeta": 35.35, "quadruple_zeta": 35.23}, "triple_over_quadruple_in_%": 0.3}, {"distance_Å": 1.3, "r²SCAN_eV": {"double_zeta": 4.957, "triple_zeta": 4.741, "quadruple_zeta": 4.709}, "triple_over_quadruple_in_%": 0.7}], "against_VASP": {"about": "How close VASP's PAW files can come. These are other runs than those above: r²SCAN without spin and with Fermi smearing of 0.3 eV, for the pair and its atoms, so that both codes treat spin and occupations alike. The values are free energies. VASP had its PBE-made files, a cubic box of 11 Å and the stated cutoff. Its error is against PySCF with all electrons, and includes those of its frozen cores, its overlapping spheres, its cutoff and its box, and that of PySCF's basis. The box's reached 3.5% in tests with Cs, at 3 eV. VASP's error is given as a percentage only where the all-electron repulsion is over 3 eV. A null is a run that didn't converge or finish, as VASP's may not where its spheres overlap far.", "values": [{"distance_Å": 0.7, "all_electrons_eV": 165.3, "VASP_eV": {"Be and Pt at 400 eV": 85.55, "Be_sv and Pt_pv at 400 eV": 192.4, "Be_sv_GW and Pt_sv_GW at 900 eV": 200.8}, "error_in_%": {"Be and Pt at 400 eV": -48.2, "Be_sv and Pt_pv at 400 eV": 16.4, "Be_sv_GW and Pt_sv_GW at 900 eV": 21.5}}, {"distance_Å": 0.8, "all_electrons_eV": 99.25, "VASP_eV": {"Be and Pt at 400 eV": 57.45, "Be_sv and Pt_pv at 400 eV": 111.6, "Be_sv_GW and Pt_sv_GW at 900 eV": 118.3}, "error_in_%": {"Be and Pt at 400 eV": -42.1, "Be_sv and Pt_pv at 400 eV": 12.4, "Be_sv_GW and Pt_sv_GW at 900 eV": 19.2}}, {"distance_Å": 0.9, "all_electrons_eV": 59.94, "VASP_eV": {"Be and Pt at 400 eV": 38.63, "Be_sv and Pt_pv at 400 eV": 64.6, "Be_sv_GW and Pt_sv_GW at 900 eV": 68.71}, "error_in_%": {"Be and Pt at 400 eV": -35.5, "Be_sv and Pt_pv at 400 eV": 7.8, "Be_sv_GW and Pt_sv_GW at 900 eV": 14.6}}, {"distance_Å": 1.0, "all_electrons_eV": 35.52, "VASP_eV": {"Be and Pt at 400 eV": 25.42, "Be_sv and Pt_pv at 400 eV": 37.33, "Be_sv_GW and Pt_sv_GW at 900 eV": 38.83}, "error_in_%": {"Be and Pt at 400 eV": -28.4, "Be_sv and Pt_pv at 400 eV": 5.1, "Be_sv_GW and Pt_sv_GW at 900 eV": 9.3}}, {"distance_Å": 1.1, "all_electrons_eV": 20.35, "VASP_eV": {"Be and Pt at 400 eV": 16.05, "Be_sv and Pt_pv at 400 eV": 21.4, "Be_sv_GW and Pt_sv_GW at 900 eV": 21.39}, "error_in_%": {"Be and Pt at 400 eV": -21.1, "Be_sv and Pt_pv at 400 eV": 5.2, "Be_sv_GW and Pt_sv_GW at 900 eV": 5.1}}, {"distance_Å": 1.2, "all_electrons_eV": 10.9, "VASP_eV": {"Be and Pt at 400 eV": 9.334, "Be_sv and Pt_pv at 400 eV": 11.75, "Be_sv_GW and Pt_sv_GW at 900 eV": 11.32}, "error_in_%": {"Be and Pt at 400 eV": -14.4, "Be_sv and Pt_pv at 400 eV": 7.8, "Be_sv_GW and Pt_sv_GW at 900 eV": 3.8}}, {"distance_Å": 1.3, "all_electrons_eV": 4.967, "VASP_eV": {"Be and Pt at 400 eV": 4.523, "Be_sv and Pt_pv at 400 eV": 5.59, "Be_sv_GW and Pt_sv_GW at 900 eV": 5.224}, "error_in_%": {"Be and Pt at 400 eV": -8.9, "Be_sv and Pt_pv at 400 eV": 12.5, "Be_sv_GW and Pt_sv_GW at 900 eV": 5.2}}, {"distance_Å": 1.4, "all_electrons_eV": 1.225, "VASP_eV": {"Be and Pt at 400 eV": 1.159, "Be_sv and Pt_pv at 400 eV": 1.586, "Be_sv_GW and Pt_sv_GW at 900 eV": 1.388}}, {"distance_Å": 1.5, "all_electrons_eV": -1.101, "VASP_eV": {"Be and Pt at 400 eV": -1.075, "Be_sv and Pt_pv at 400 eV": -0.928, "Be_sv_GW and Pt_sv_GW at 900 eV": -1.007}}, {"distance_Å": 1.6, "all_electrons_eV": -2.491, "VASP_eV": {"Be and Pt at 400 eV": -2.457, "Be_sv and Pt_pv at 400 eV": -2.411, "Be_sv_GW and Pt_sv_GW at 900 eV": -2.438}}, {"distance_Å": 1.8, "all_electrons_eV": -3.611, "VASP_eV": {"Be and Pt at 400 eV": -3.584, "Be_sv and Pt_pv at 400 eV": -3.59, "Be_sv_GW and Pt_sv_GW at 900 eV": -3.582}}]}, "run_times": ["a free atom's levels in PySCF, in r²SCAN and then Hartree–Fock, to choose its frozen core, 2 runs (1 atoms): 2 to 10 s each on 16 vCPUs (AMD EPYC).", "all-electron runs of a free atom in PySCF: a search of its configurations in r²SCAN, and then LDA, PBE0, ωB97M-V, Hartree–Fock, MP2 and CCSD(T), 2 runs (1 atoms): 8 to 346 s each on 16 vCPUs (AMD EPYC).", "all-electron runs of the pair at each distance in PySCF: a search of its configurations in r²SCAN, and then LDA, PBE0, ωB97M-V, Hartree–Fock, MP2 and CCSD(T) (2 atoms): 2,029 s on 32 vCPUs (Intel Xeon).", "a search of the pair's configurations, in all-electron Hartree–Fock in PySCF (2 atoms): 662 s on 16 vCPUs (AMD EPYC).", "all-electron runs of a free atom in PySCF, from each high-spin filling of its s and d orbitals: r²SCAN, LDA, PBE0, ωB97M-V, Hartree–Fock, MP2 and CCSD(T) (1 atoms): 615 s on 16 vCPUs (AMD EPYC).", "all-electron r²SCAN single points without spin in PySCF, of the pair and its atoms (2 atoms): 101 s on 16 vCPUs (AMD EPYC)."]}